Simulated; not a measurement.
{"guest": "H", "face": "CoSi₂(111)", "about": "H on the face and between the atoms under it. That bears on whether it gathers at the face of a growing film of CoSi2, or is buried in it. The face was cut from the crystal with a = 5.35 Å, with Si outermost. ", "coverage": "5 H atoms in the cell, or 10.1 on each nm². One goes under the face while the others stay on their sites.", "method": "Plane-wave PAW DFT in VASP 6.6.1, with its usual datasets at 450 eV. rev-vdW-DF2 made the structures, from the proposals of the learned potential PET-MAD. RPBE, BEEF-vdW and r²SCAN+rVV10 are single points on those, with all lengths scaled to each one's own lattice. The face is an ideal one, in a small cell with no other defect, and energies are electronic unless they say otherwise. The slab is Co16Si32, 10.7 Å thick with its lowest 12 atoms held, in a cell of 0.50 nm² by 24.3 Å. Its k-mesh is 3×3 for structures and 5×5 for energies, which are extrapolated from a Gaussian smearing of 0.2 eV, and have a dipole correction. The slab's runs have no spin, and each state was tested for a magnet from one start in rev-vdW-DF2. Against rev-vdW-DF2's, lengths are +0.7% in RPBE, +0.2% in BEEF-vdW, -0.7% in r²SCAN+rVV10. A depth is measured from the surface that a ball of radius 4 Å traces as it rolls over the film's nuclei. An atom is on the face where that is negative, shallow down to 2.58 Å, and deep from there to 5.16 Å.", "search": "PET-MAD relaxed 64 layers on the lone atom's sites, and DFT 3 of them. The layer is the lowest whose atoms all stay apart and on the face. The atom that goes under is PET-MAD's most weakly bound, among those whose removal moves no other by over 0.9 Å, if there are any. PET-MAD relaxed 480 starts of that atom, on the face and under it, and found 42 minima that leave the other atoms on their sites. DFT relaxed the lowest few of each zone, and also started in up to three shallow holes where PET-MAD has no minimum. A zone's state is the lowest that ended there. Any structure in which whole planes of the film had slid was set aside, even if lower, since these values are for the unfaulted film. PET-MAD then tried 96 bands between near minima, and 48 pushes of the atom. A top is the highest saddle that DFT converged on the lowest route that was found between two states, and was followed down on both sides. A route may begin at any site on the face whose depth is less than −0.8 Å, since moves along the face are taken to be easier. A lower state or route may exist, and a hop this near the face needn't have the bulk's barrier.", "known_errors": ["Our check against measurements, mostly quoted ones, had only lone atoms in pure metals, with no halogen and only two on a lattice site. It added the interstitials' zero-point energies. For the deepest H's energy against the enthalpy of solution in the bulk, in 14 cases (H), rev-vdW-DF2 was off by a mean 0.11 eV (24% of their mean size), and by 21% in the changes between them, which met our mark. The first figure is 42% in RPBE, 52% in BEEF-vdW and 23% in r²SCAN+rVV10. For the face's state against the deepest, beside the enthalpy of segregation, in 15 cases (C, S, Si and H), rev-vdW-DF2 was off by a mean 0.29 eV (23% of their mean size), and by 56% in the changes between them, which missed our mark. The first figure is 25% in RPBE, 25% in BEEF-vdW and 30% in r²SCAN+rVV10. Those on a lattice site were off by 0.70 eV (50%) and 0.75 eV (79%), against measurements that we had marked beforehand as weak.", "For the barriers against measured ones, most of which are of diffusion in the bulk and were set beside the inner hop's, in 15 cases (C, H, N and O), rev-vdW-DF2 was off by a mean 0.24 eV (18% of their mean size), and by 34% in the changes between them, which missed our mark. The first figure is 17% in RPBE, 19% in BEEF-vdW and 19% in r²SCAN+rVV10.", "In random samples, the differences between a case's states and tops moved by a mean 0.01 eV (1% of their mean size) and at most 0.10 eV, in 174 cases, with two more k-points each way in rev-vdW-DF2. Lone atoms' formation energies then moved by a mean 0.01 eV (1% of their mean size) and at most 0.14 eV, in 171 cases. The Bader charges' grid wasn't tested.", "Our DFT code, a second code with its own datasets, differed on the energies between states and tops by a mean 0.02 eV (1% of their mean size) and at most 0.14 eV, in 122 cases, and in r²SCAN+rVV10 by a mean 0.02 eV (1% of their mean size) and at most 0.15 eV, in 122 cases. It didn't repeat the formation energies.", "On lattice sites, a larger slab moved those differences in rev-vdW-DF2 by a mean 0.11 eV (13% of their mean size) and at most 0.53 eV, in 18 cases, and the formation energies by a mean 0.09 eV (5% of their mean size) and at most 0.59 eV, in 20 cases.", "Between the atoms, a larger slab moved those differences in rev-vdW-DF2 by a mean 0.08 eV (4% of their mean size) and at most 0.37 eV, in 9 cases, and the formation energies by a mean 0.05 eV (4% of their mean size) and at most 0.20 eV, in 9 cases.", "With three times the starts, on the same potential, 1 of 119 states and 1 of 15 tops were new or over 0.05 eV lower."], "states": {"on the face": {"mean_formation_energy_eV": {"from": "½ H2, in the gas", "rev-vdW-DF2": -0.26, "RPBE": -0.17, "BEEF-vdW": -0.15, "r²SCAN+rVV10": -0.4, "range": "0.25 eV, 102% of their mean size", "signs": "agree"}, "in_rev-vdW-DF2": {"depth_Å": -1.51, "height_over_the_clean_face's_outermost_atoms_Å": 1.63, "nearest_neighbours_Å": {"Si": [1.51]}, "nearest_other_guest_Å": 2.73, "bader_charge_e": -0.58, "largest_move_of_a_film_atom_Å": 0.13, "strain_energy_of_the_film_without_its_guests_on_the_structures_mesh_eV": 0.4, "wavenumbers_cm-1": "573 610 2009", "it_and_its_neighbours_Å": "H 0.00 0.00 1.63; Si 0.01 0.01 0.13; H 2.51 0.72 0.82; H -3.78 -1.46 0.84; H -2.54 0.68 0.82; H -0.68 -2.61 0.84"}}, "shallow": {"energy_over_that_on_the_face_eV": {"rev-vdW-DF2": 1.25, "RPBE": 1.26, "BEEF-vdW": 1.38, "r²SCAN+rVV10": 1.35, "range": "0.13 eV, 10% of their mean size", "signs": "agree"}, "in_rev-vdW-DF2": {"depth_Å": 2.32, "height_over_the_clean_face's_outermost_atoms_Å": -2.79, "nearest_neighbours_Å": {"Co": [1.47]}, "nearest_other_guest_Å": 4.28, "bader_charge_e": -0.25, "largest_move_of_a_film_atom_Å": 0.24, "strain_energy_of_the_film_without_its_guests_on_the_structures_mesh_eV": 0.84, "wavenumbers_cm-1": "566 634 2037", "it_and_its_neighbours_Å": "H 0.00 0.00 -2.79; Co -1.05 -0.61 -3.62; H 1.33 -2.14 0.88; H -1.19 2.22 0.88; H -0.01 4.36 0.92; H 1.83 1.05 0.94"}}, "deep": {"energy_over_that_on_the_face_eV": {"rev-vdW-DF2": 1.2, "RPBE": 1.22, "BEEF-vdW": 1.33, "r²SCAN+rVV10": 1.3, "range": "0.13 eV, 10% of their mean size", "signs": "agree"}, "in_rev-vdW-DF2": {"depth_Å": 4.12, "height_over_the_clean_face's_outermost_atoms_Å": -4.66, "nearest_neighbours_Å": {"Co": [1.48]}, "nearest_other_guest_Å": 5.9, "bader_charge_e": -0.27, "largest_move_of_a_film_atom_Å": 0.27, "strain_energy_of_the_film_without_its_guests_on_the_structures_mesh_eV": 0.77, "wavenumbers_cm-1": "575 631 2008", "it_and_its_neighbours_Å": "H 0.00 0.00 -4.66; Co 1.01 0.58 -3.75; H 1.71 2.43 0.86; H 2.97 0.27 0.86; H 0.39 -4.14 0.91; H -1.57 -0.90 0.95"}}}, "barriers": {"rates": "By transition-state theory for one atom, at kT/h over the highest in free energy of the top and the two states, with no tunnelling or count of equivalent paths. Only that atom vibrates, harmonically and as in rev-vdW-DF2, with modes under 50 cm⁻¹ raised to that. At a top it has the two modes across its own motion.", "°C": [200, 300, 400], "from the face to the shallow state": {"route": "PET-MAD's route has 5 saddles, of which DFT tried the highest 4. DFT tried the tops of 3 routes.", "inward": {"barrier_eV": {"rev-vdW-DF2": 1.72, "RPBE": 1.75, "BEEF-vdW": 1.9, "r²SCAN+rVV10": 1.91, "range": "0.19 eV, 10% of their mean size"}, "rev-vdW-DF2_zero_point_change_to_the_top_eV": -0.04, "rev-vdW-DF2_prefactor_at_300_°C_per_s": "8.8e+12", "log10_rate_constant_per_s": {"rev-vdW-DF2": [-4.9, -1.8, 0.4], "RPBE": [-5.3, -2.1, 0.2], "BEEF-vdW": [-6.9, -3.4, -0.9], "r²SCAN+rVV10": [-7.0, -3.5, -1.0], "range": [2.1, 1.7, 1.4]}}, "outward": {"barrier_eV": {"rev-vdW-DF2": 0.46, "RPBE": 0.49, "BEEF-vdW": 0.52, "r²SCAN+rVV10": 0.56, "range": "0.10 eV, 20% of their mean size"}, "rev-vdW-DF2_zero_point_change_to_the_top_eV": -0.04, "rev-vdW-DF2_prefactor_at_300_°C_per_s": "8.9e+12", "log10_rate_constant_per_s": {"rev-vdW-DF2": [8.4, 9.3, 9.8], "RPBE": [8.1, 9.0, 9.6], "BEEF-vdW": [7.8, 8.8, 9.4], "r²SCAN+rVV10": [7.4, 8.4, 9.1], "range": [1.0, 0.9, 0.7]}}, "top_in_rev-vdW-DF2": {"depth_Å": 1.04, "height_over_the_clean_face's_outermost_atoms_Å": -1.44, "nearest_neighbours_Å": {"Co": [1.5], "Si": [1.85, 1.9]}, "nearest_other_guest_Å": 2.85, "bader_charge_e": -0.36, "largest_move_of_a_film_atom_Å": 0.29, "strain_energy_of_the_film_without_its_guests_on_the_structures_mesh_eV": 0.88, "wavenumbers_cm-1": "671 1841", "it_and_its_neighbours_Å": "H 0.00 0.00 -1.44; Co -1.13 0.53 -0.61; Si 0.74 -0.61 0.14; Si 0.75 1.74 -1.47; H 1.33 -3.19 0.89; H -1.16 1.29 0.82; H -0.02 3.44 0.89; H 2.05 0.86 1.00"}, "minima_on_its_two_sides_in_rev-vdW-DF2": {"outer": {"is": "with a further guest on another site", "depth_Å": 1.02, "eV_against_the_top_on_the_structures_mesh": -0.21}, "inner": {"is": "shallow", "depth_Å": 1.05, "eV_against_the_top_on_the_structures_mesh": -0.14}}}, "from the shallow state to the deep state": {"route": "PET-MAD's route has 6 saddles, of which DFT tried the highest 4. DFT tried the tops of 2 routes.", "inward": {"barrier_eV": {"rev-vdW-DF2": 0.23, "RPBE": 0.21, "BEEF-vdW": 0.19, "r²SCAN+rVV10": 0.21, "range": "0.04 eV, 19% of their mean size"}, "rev-vdW-DF2_zero_point_change_to_the_top_eV": -0.02, "rev-vdW-DF2_prefactor_at_300_°C_per_s": "7.7e+12", "log10_rate_constant_per_s": {"rev-vdW-DF2": [10.7, 11.1, 11.4], "RPBE": [10.9, 11.3, 11.5], "BEEF-vdW": [11.0, 11.4, 11.6], "r²SCAN+rVV10": [10.8, 11.2, 11.5], "range": [0.3, 0.3, 0.2]}}, "outward": {"barrier_eV": {"rev-vdW-DF2": 0.28, "RPBE": 0.25, "BEEF-vdW": 0.24, "r²SCAN+rVV10": 0.27, "range": "0.04 eV, 15% of their mean size"}, "rev-vdW-DF2_zero_point_change_to_the_top_eV": -0.02, "rev-vdW-DF2_prefactor_at_300_°C_per_s": "7.7e+12", "log10_rate_constant_per_s": {"rev-vdW-DF2": [10.1, 10.6, 11.0], "RPBE": [10.4, 10.9, 11.2], "BEEF-vdW": [10.5, 10.9, 11.3], "r²SCAN+rVV10": [10.2, 10.7, 11.1], "range": [0.4, 0.3, 0.3]}}, "top_in_rev-vdW-DF2": {"depth_Å": 3.36, "height_over_the_clean_face's_outermost_atoms_Å": -3.78, "nearest_neighbours_Å": {"Co": [1.59], "Si": [1.64, 1.65]}, "nearest_other_guest_Å": 5.03, "bader_charge_e": -0.6, "largest_move_of_a_film_atom_Å": 0.36, "strain_energy_of_the_film_without_its_guests_on_the_structures_mesh_eV": 1.18, "wavenumbers_cm-1": "1142 1727", "it_and_its_neighbours_Å": "H 0.00 0.00 -3.78; Co -1.58 0.04 -3.66; Si 0.29 1.36 -4.66; Si 0.29 -1.25 -2.74; H 0.92 -1.46 0.95; H -1.59 2.93 0.92; H 3.36 -1.47 0.93; H 1.39 1.78 1.00"}, "minima_on_its_two_sides_in_rev-vdW-DF2": {"outer": {"is": "shallow", "depth_Å": 2.32, "eV_against_the_top_on_the_structures_mesh": -0.23}, "inner": {"is": "deep", "depth_Å": 4.14, "eV_against_the_top_on_the_structures_mesh": -0.23}}}}, "doubts": ["Some of these results are doubtful; see the notes after them."], "notes_on_the_results": {"doubts": ["The top before the shallow state is mainly a motion of other atoms than the one that goes in, so its prefactors are rough."]}, "run_times": ["rev-vdW-DF2 single points on a crystal at several volumes in VASP (3 atoms): 390 s on 16 vCPUs (AMD EPYC).", "RPBE single points on a crystal at several volumes in VASP (3 atoms): 37 s on 16 vCPUs (AMD EPYC).", "BEEF-vdW single points on a crystal at several volumes in VASP (3 atoms): 445 s on 16 vCPUs (AMD EPYC).", "r²SCAN+rVV10 single points on a crystal at several volumes in VASP (3 atoms): 148 s on 16 vCPUs (AMD EPYC).", "a search with the learned potential PET-MAD, 9 runs (48 to 53 atoms): 23 to 3,509 s each on 16 vCPUs (AMD EPYC, Intel Xeon).", "rev-vdW-DF2 relaxation of a slab in VASP, with the learned potential PET-MAD choosing the steps, 21 runs (48 to 53 atoms): 177 to 1,115 s each on 16 vCPUs (AMD EPYC, Intel Xeon).", "rev-vdW-DF2 single point on a slab in VASP, with Bader's charges by critic2, 9 runs (48 to 53 atoms): 382 to 779 s each on 16 vCPUs (AMD EPYC, Intel Xeon).", "RPBE, BEEF-vdW and r²SCAN+rVV10 single points on a slab in VASP, 6 runs (48 to 53 atoms): 1,562 to 2,746 s each on 16 vCPUs (AMD EPYC, Intel Xeon).", "rev-vdW-DF2 test for spin in VASP (48 atoms): 543 s on 16 vCPUs (Intel Xeon).", "rev-vdW-DF2 test for spin, force constants of a guest, and single point without it in VASP, 5 runs (53 atoms): 812 to 2,588 s each on 16 vCPUs (AMD EPYC).", "rev-vdW-DF2 search for a saddle in VASP, with the learned potential PET-MAD choosing the steps, 10 runs (53 atoms): 405 to 755 s each on 16 vCPUs (AMD EPYC, Intel Xeon).", "rev-vdW-DF2 relaxations from a saddle's two sides in VASP, with the learned potential PET-MAD choosing the steps, 2 runs (53 atoms): 701 to 1,091 s each on 16 vCPUs (AMD EPYC).", "rev-vdW-DF2 band between two minima in VASP, with the learned potential PET-MAD choosing the steps (53 atoms): 2,129 s on 32 vCPUs (AMD EPYC).", "rev-vdW-DF2 relaxation of a molecule, and its single points in four functionals, in VASP (2 atoms): 132 s on 16 vCPUs (AMD EPYC)."]}